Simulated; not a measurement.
{"property": "adsorption energy", "adsorbate": "H2O2", "adsorbate_name": "hydrogen peroxide", "adsorbate_formula": "H2O2", "surface": "dried amorphous SiO₂, with strained, exposed Si and 1.4 free OH per nm²", "series": ["Adsorption of oxidants on dried amorphous SiO₂, with strained, exposed Si and 1.4 free OH per nm², changing the oxidant", "Adsorption of H2O2 on amorphous SiO₂, changing how the surface is ended"], "definition": "The energy of the slab with one adsorbate, less those of the relaxed clean slab and the free adsorbate, so that a negative one means binding. It has no zero-point, thermal or spin–orbit term.", "method": "Plane-wave PAW DFT, with a dipole correction and Gaussian smearing of 0.01 eV, extrapolated to none. r²SCAN+rVV10 relaxed the slabs at a cutoff of 570 eV with the Γ point. rev-vdW-DF2, RPBE-D3, HSE06-D3 and ωB97M-V are self-consistent single points on those structures, at 510 eV (570 for ωB97M-V). D3 is the dftd3 library's, with zero damping for RPBE and Becke–Johnson damping for HSE06. The free adsorbate is in a box, at Γ. The DFT code's cutoffs are the middle of a smooth edge, and its single points have its search for lower electronic states. The slab's runs have no spin, and that with the adsorbate was tested for a magnetic state.", "slab": "The slab was cut from a glass that the learned potential PET-MAD-S 1.6 quenched from the melt, and that r²SCAN+rVV10 relaxed to zero stress. Its lower part is held, and the cut bonds there are capped with H or OH. That potential chose which silanols to condense, and annealed the top, and r²SCAN+rVV10 then chose among several forms. Its cell has 58 O, 29 Si and 8 H, and one adsorbate on one side, which is 0.69 per nm².", "search": "The learned potential PET-MAD with D3 proposed poses from 80 starts and 48 further moves. DFT took a few steps in 10 trials, and went on to relax 5. The search was for the whole molecule, and didn't look for its reactions, whose products may lie much lower. Starts were put in contact, so a barrier may lie between the gas and a structure here.", "known_errors": "Against 14 measured energies of small molecules on hydroxylated silica, r²SCAN+rVV10 failed our check. It missed them by 0.51 eV on average (95% of their mean), mostly binding too strongly, and changes between like cases by 0.30 eV (326%). The other methods' errors in the energies were 83% in rev-vdW-DF2, 78% in RPBE-D3, 101% in HSE06-D3 and 93% in ωB97M-V. All but one of those cases set a powder against the best site of a small patch of glass, which has deep hollows and strained Si. They leave out additions across a Si–O bond, by a rule made after the first results. On quartz, the one crystal, r²SCAN+rVV10's error was 5%. In 76 adsorptions of molecules on silicon and, less often, its oxide and nitride, mostly weak ones, the mean differences from our values corrected to CCSD(T) were 8% (0.05 eV) for r²SCAN+rVV10, 10% for rev-vdW-DF2, 12% for ωB97M-V, 15% for RPBE-D3 and 17% for HSE06-D3. In 70 random cases, two searches that were at least as thorough as this one differed by over 0.05 eV in five (by up to 1.2 eV, or about 50%), and in a sixth only one of them found a minimum with the molecule whole. So a lower structure is missed in a few per cent or more. In 25 cases, 1.3 to 2 times the area moved the energy by 0.02 eV on average (1%), and 0.19 at most. In 27 cases on nine crystalline faces, a slab half as thick again moved it by 0.01 eV on average (1%) and 0.08 at most, but on rutile TiO₂(110) the thickness moved it by up to 0.3 eV (12%). ", "notes": ["This is one patch of 1.5 nm² of one glass, whose sites differ from each other and from other patches'. It has strained small rings, and hollows about 5 Å deep. Its two silanols are a vicinal pair, with no hydrogen bond. One top Si is strongly flattened, and may be unusually reactive.", "The energies here count from a higher, metastable form."], "in_r²SCAN+rVV10": {"geometry": {"about": "A bond here is a distance within 0.4 Å of the sum of two covalent radii, or 0.3 Å with H.", "binding": "1 of its O is bonded to 1 Si of the surface. It donates 2 hydrogen bonds.", "bonds_to_the_surface": {"adsorbate O (which had bonds to 1 H and 1 O) to surface Si (which had bonds to 4 O)": {"ang": [1.82], "bond_index_ICOBI": [0.48]}}, "hydrogen_bonds_ang": [{"adsorbate O–H···O": 1.62}, {"adsorbate O–H···O": 1.7}], "height_of_its_lowest_O_over_the_outermost_O_ang": 0.38, "its_most_changed_bonds_free_and_adsorbed_ang": {"O–H": [[0.966, 1.014], [0.965, 0.993]], "O–O": [[1.451, 1.456]]}, "angles_free_and_adsorbed_deg": {"at its bonded O": [[100.2], [105.2]]}, "largest_move_in_the_slab_but_for_H_ang": {"O": 0.87}, "shortest_distance_to_its_periodic_images_ang": 9.99}, "parts_of_the_energy_eV": {"straining_the_slab": 1.28, "straining_the_adsorbate": 0.13, "joining_the_two_in_those_shapes": -2.55}, "rVV10's_term_within_the_whole_eV": -0.14, "bader_charges_e": {"net_on_the_adsorbate's_atoms": -0.06, "at_its_closest_bonds_before_and_after": {"adsorbate O (which had bonds to 1 H and 1 O)": [-0.57, -0.85], "surface Si (which had bonds to 4 O)": [3.33, 3.34]}}, "dipole_of_the_free_adsorbate_debye": 1.75, "shift_of_the_vacuum_level_on_adsorption_eV": -0.09, "vibrations": {"about": "Harmonic and unscaled. The slab is fixed but for atoms bonded to the adsorbate (unless 6.5 or more times as heavy as their partner), so some modes are partly the slab's. The zero-point change is with all of it fixed. The adsorbed list has only modes with over 12% of their kinetic energy on the adsorbate. Modes against the surface are rough, and those under 100 cm⁻¹ aren't listed.", "free_per_cm": [3758, 3757, 1439, 1333, 942, 377], "adsorbed_per_cm": [3284, 2874, 1581, 1455, 940, 918, 659, 635, 595, 437, 301, 225, 201], "change_of_zero_point_energy_on_adsorption_eV": 0.09}, "other_relaxed_structures": [{"binding": "1 of its O is bonded to 1 Si of the surface. It donates 1 hydrogen bond.", "closest_bonds": ["adsorbate O (which had bonds to 1 H and 1 O) to surface Si (which had bonds to 4 O), 1.88 Å"], "energy_from_the_same_zero_eV": -1.11}, {"binding": "No atom of it is within bonding distance of the surface. It donates 2 hydrogen bonds and accepts 1 hydrogen bond. Within the slab 1 Si–O bond formed.", "energy_from_the_same_zero_eV": -0.86}], "structure": {"about": "In Å, from the slab's nearest atom, with z along the outward normal.", "cell_ang": [[12.048, 0.0, 0.0], [-0.184, 12.041, 0.0], [0.0, 0.0, 27.0]], "adsorbate": ["O -1.94 -2.80 0.82", "O -0.54 -2.48 0.57", "H -1.96 -3.65 0.30", "H -0.52 -1.47 0.44"], "nearest_atoms_of_the_slab": ["O 0.00 0.00 0.00", "O -0.89 -4.60 -0.61", "Si 0.41 -3.36 -0.70", "O 1.44 -1.97 -0.60", "H -0.53 0.77 -0.21", "Si 1.31 -0.40 -0.95", "O -0.09 -2.99 -2.25", "O 1.60 -4.43 -0.21", "Si -0.88 -6.07 -1.28", "O -2.12 -6.98 -0.68", "O 0.95 -0.05 -2.49", "O 2.61 0.47 -0.50"]}}, "orbital_levels_from_the_vacuum_eV": {"about": "A thin slab's edges differ from a thick crystal's, and may be those of either face. An empty level within 1.2 eV of the vacuum is left out.", "r²SCAN+rVV10": {"clean_slab_over_the_whole_zone": {"highest_filled": -8.0, "lowest_empty": -2.19}, "free_adsorbate": {"highest_filled": -6.84}, "with_the_adsorbate_on_the_mesh": {"highest_filled": -7.65, "lowest_empty": -2.53, "shares_of_those_on_the_adsorbate": [0.07, 0.89]}}, "HSE06": {"clean_slab_over_the_whole_zone": {"highest_filled": -8.93, "lowest_empty": -2.01}, "free_adsorbate": {"highest_filled": -7.98}, "with_the_adsorbate_on_the_mesh": {"highest_filled": -8.59, "lowest_empty": -1.83, "shares_of_those_on_the_adsorbate": [0.03, 0.45]}}}, "runs_below": "They are those on the slab with its adsorbate, and any that ran out of memory. The references' had like inputs, and are left out with their warnings. The first steps were stopped after six on purpose, which the DFT code can call a failure.", "run_times": ["search for poses with the learned potential PET-MAD-S 1.6.0 and D3 (99 atoms): 1,793 s on 16 vCPUs (AMD EPYC).", "r²SCAN+rVV10 first steps from several poses in the DFT code, 3 runs (99 atoms): 166 to 288 s each on 8 vCPUs (AMD EPYC, Intel Xeon).", "r²SCAN+rVV10 relaxation, 5 runs (99 atoms): 43 to 128 s each on 8 vCPUs (AMD EPYC, Intel Xeon).", "r²SCAN+rVV10 forces at displaced structures, for vibrations, in the DFT code (99 atoms): 1,875 s on 8 vCPUs (Intel Xeon).", "r²SCAN+rVV10 single point, 3 runs (99 atoms): 64 to 123 s each on 8 vCPUs (AMD EPYC).", "rev-vdW-DF2 and RPBE single points (99 atoms): 28 s on 8 vCPUs (AMD EPYC).", "HSE06 single point (99 atoms): 327 s on 8 vCPUs (Intel Xeon).", "ωB97M-V single point (99 atoms): 1,141 s on 8 vCPUs (Intel Xeon)."]}